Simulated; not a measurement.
{"formula": "Sr2Cu2ZrS5", "space_group": "C2/m", "property": "dielectric response", "method": {"name": "r²SCAN perturbation theory, at 0 K", "program": "dft"}, "notes": ["Our six compounds of Cu had electronic permittivities 15 to 38% too high.", "The indices and the reflectance, at normal incidence, hold well below the gap and above the vibrations, and the polarisability is by Clausius and Mossotti's relation. A single permittivity is a mean over directions, and the single index and the reflectance follow from the mean electronic permittivity. The principal indices are listed lowest first, and the birefringence is their spread.", "Tensors have x along a and y in the plane of a and b, and a Born tensor is that of the atom at its site's listed position, with a row for each direction of the field. An element's sites are numbered in the structure's order.", "The listed frequencies are harmonic, at Γ and transverse, with each degenerate set given once. Stability away from Γ wasn't calculated.", "The remaining notes are on the crystal's structure and ground state.", "r²SCAN puts Cu's and Ag's filled d levels too high, so such a compound's gap is typically 0.6 to 1.1 eV too narrow, and can close."], "caution": "Some of these results are doubtful; see the notes after them.", "structure": {"cell": {"a": 13.078, "b": 3.877, "c": 9.118, "beta": 116.47}, "sites": [["Sr", "4i", 0.1741, 0, 0.7021], ["Cu", "4i", 0.4444, 0, 0.7079], ["Zr", "2a", 0, 0, 0], ["S", "2d", 0, 0.5, 0.5], ["S", "4i", 0.1536, 0, 0.3011], ["S", "4i", 0.385, 0, 0.057]], "relaxed_in": "r²SCAN", "starting_structure": "a calculated one, made by putting other elements into a structure from the Materials Project or the Crystallography Open Database and relaxing it with the learned potential PET-OMat"}, "values": {"static_permittivity": 25.5, "electronic_permittivity": 7.83, "ionic_permittivity": 17.7, "refractive_index": 2.8, "principal_refractive_indices": [2.509, 2.904, 2.959], "birefringence": 0.45, "reflectance_below_the_gap": 0.224, "electronic_polarisability_Å3_per_formula_unit": 34.3, "static_permittivity_tensor": [[14.4, 0, -2.1], [0, 39.5, 0], [-2.1, 0, 22.7]], "electronic_permittivity_tensor": [[6.72, 0, -0.93], [0, 8.43, 0], [-0.93, 0, 8.33]], "born_charges_e": [{"site": "Sr", "mean": 2.78, "tensor": [[3.23, 0, 0.29], [0, 2.48, 0], [0.48, 0, 2.65]]}, {"site": "Cu", "mean": 0.39, "tensor": [[0.55, 0, -0.13], [0, 0.19, 0], [-0.48, 0, 0.43]]}, {"site": "Zr", "mean": 5.22, "tensor": [[2.74, 0, -0.26], [0, 7.27, 0], [0.03, 0, 5.64]]}, {"site": "S1", "mean": -2.3, "tensor": [[-2.19, 0, -0.08], [0, -1.91, 0], [0.28, 0, -2.81]]}, {"site": "S2", "mean": -2.17, "tensor": [[-1.79, 0, -0.24], [0, -1.8, 0], [-0.48, 0, -2.91]]}, {"site": "S3", "mean": -2.46, "tensor": [[-2.25, 0, 0.25], [0, -3.55, 0], [0.33, 0, -1.59]]}], "infrared_active_frequencies_cm-1": [59, 65, 84, 111, 115, 124, 128, 205, 214, 221, 249, 271, 287, 288, 336], "permittivity_that_each_adds": [3.62, 2.57, 0.07, 1.04, 0.51, 0.14, 6.02, 0.53, 0.5, 1.57, 0.89, 0.08, 0.02, 0.12, 0.03], "other_optical_frequencies_cm-1": [65, 76, 110, 112, 124, 158, 211, 219, 262, 269, 288, 322], "highest_polar_longitudinal_frequency_cm-1": 339}, "ground_state": {"method": "r²SCAN", "program": "dft", "energy_above_hull_meV_per_atom": 0, "magnetic_order": "none"}, "notes_on_the_results": {"notes": ["The k-mesh may be coarse for the vibrations. It wasn't refined further, since a small error in their forces would change the static permittivity by under 4%.", "The least direct gap is only 0.51 eV in r²SCAN, whose gaps are usually too narrow, so the electronic permittivity and the figures that grow with it may be too large. In our tests r²SCAN's ε∞ was 7% above measurement in GaAs, but 29% in Cu₂O, whose band edge has d states.", "Of the 17.7 that the ions add to the mean permittivity, 6.02 comes from the vibration at 128 cm⁻¹ (kinetic energy 82% S and 14% Zr), 3.62 from that at 59 cm⁻¹ (66% Zr and 21% Cu) and 2.57 from that at 65 cm⁻¹ (58% Sr, 19% S and 15% Cu). The polar vibrations' mean frequency, weighted by what each adds and taken over inverse squares, is 89 cm⁻¹.", "The lowest optical vibration's kinetic energy is 66% Zr and 21% Cu, and the highest one's 91% S.", "With so narrow a gap the electronic permittivity can be far off.", "The structure's symmetry forbids piezoelectricity."], "on_the_method": {"known_error": "In our tests against measurements, in r²SCAN, electronic permittivities over 5, in transition metals' compounds, were typically 16% too high (12 crystals), and static ones from 20 to 40 were 16% off (20, mostly measured at room temperature)."}}, "run_times": {"this_property": ["r²SCAN DFPT Γ-point phonons, permittivity and Born charges with their ground state (10 atoms, 200 k-points, 1,350-point k-mesh for the density and further k-points of its own for the field's response): 3.6 min on 16 vCPUs (AMD EPYC)."]}}